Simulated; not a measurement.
{"formula": "Y3IrO6", "space_group": "R-3", "property": "Seebeck coefficient against doping and temperature", "of": {"carriers": "holes"}, "method": {"name": "Boltzmann equation at a constant relaxation time, on r²SCAN's bands with spin–orbit coupling", "program": "The DFT code and BoltzTraP2 26.3.1", "known_error": "In our only tests with gaps over 1 eV in r²SCAN, on three oxides and TiCoSb, whose gaps reach 2.2 eV, it fell short of all 14 measured coefficients, typically by a third."}, "notes": ["Each mass is that of one parabolic band with as many holes and the same conductivity or Seebeck coefficient.", "The values without an axis are for grains of all orientations side by side.", "While one sign of carrier conducts, the coefficient depends on how the relaxation time changes with energy, and not on its length. The second set of values has scattering in proportion to the density of states, which in doped crystals missed measurements by more, nearly always falling short, and sometimes had the wrong sign.", "The highest power factor is sought among the dopings of 10¹⁷ to 10²¹ per cm³ that give the coefficient the carriers' own sign, and leave the Fermi level within 0.5 eV of the gap.", "Doping only moves the Fermi level in the static crystal's bands, which is crude at 10²¹ per cm³. Phonon drag and polarons are left out, and whether the crystal can be so doped or so heated isn't calculated.", "The remaining notes are on the crystal's structure and ground state.", "In our tests on compounds of Rh, Ir, Pd, Pt or Au with oxygen or a halogen, the gap in r²SCAN was typically 30 to 50% narrower than HSE06's, which may itself be too wide.", "With spin–orbit coupling a gap in r²SCAN is usually too narrow, so it needn't be nearer the real one than the gap without."], "caution": "Some of these results are doubtful; see the notes after them.", "values": {"net_doping_per_cm3": [1e+18, 1e+19, 1e+20, 1e+21], "seebeck_coefficient_microvolt_per_K": {"300 K": [764, 565, 366, 157], "600 K": [766, 568, 369, 159], "900 K": [771, 573, 374, 165]}, "seebeck_coefficient_with_scattering_by_density_of_states_microvolt_per_K": {"300 K": [760, 562, 362, 154], "600 K": [766, 568, 368, 159], "900 K": [779, 583, 384, 179]}, "seebeck_coefficient_by_axis_microvolt_per_K": {"a": {"300 K": [766, 567, 368, 159], "600 K": [768, 569, 370, 160], "900 K": [774, 576, 377, 169]}, "c": {"300 K": [762, 564, 364, 155], "600 K": [765, 567, 367, 158], "900 K": [768, 570, 370, 161]}}, "conductivity_over_relaxation_time_1e18_per_ohm_m_s": {"300 K": [0.00016, 0.0016, 0.015, 0.13], "600 K": [7.7e-05, 0.00077, 0.0076, 0.066], "900 K": [5.2e-05, 0.00051, 0.0051, 0.045]}, "conductivity_over_relaxation_time_by_axis_1e18_per_ohm_m_s": {"a": {"300 K": [0.00012, 0.0012, 0.012, 0.1], "600 K": [5.9e-05, 0.00059, 0.0058, 0.051], "900 K": [4e-05, 0.0004, 0.0039, 0.034]}, "c": {"300 K": [0.00023, 0.0023, 0.023, 0.2], "600 K": [0.00011, 0.0011, 0.011, 0.097], "900 K": [7.5e-05, 0.00075, 0.0074, 0.065]}}, "fermi_level_below_the_valence_band_top_eV": {"300 K": [-0.21, -0.16, -0.1, -0.03], "600 K": [-0.44, -0.33, -0.21, -0.08], "900 K": [-0.67, -0.5, -0.32, -0.13]}, "conductivity_mass_in_electron_masses": {"300 K": [180, 180, 180, 210], "600 K": [370, 370, 370, 420], "900 K": [550, 550, 550, 630]}, "seebeck_mass_in_electron_masses": {"300 K": [8.1, 8.1, 8.0, 6.5], "600 K": [4.1, 4.1, 4.1, 3.3], "900 K": [2.9, 2.9, 2.8, 2.3]}, "highest_power_factor_over_relaxation_time_1e10_W_per_m_K2_s": {"300 K": 0.36, "600 K": 0.18, "900 K": 0.13}, "doping_at_that_power_factor_per_cm3": {"300 K": 6e+20, "600 K": 6e+20, "900 K": 7e+20}, "seebeck_coefficient_at_that_power_factor_microvolt_per_K": {"300 K": 208, "600 K": 207, "900 K": 206}, "gap_of_these_bands_eV": 2.25}, "structure": {"cell": {"a": 9.669, "c": 9.996}, "sites": [["Y", "18f", 0.0464, 0.267, 0.1865], ["Ir", "3a", 0, 0, 0], ["Ir", "3b", 0, 0, 0.5], ["O", "18f", 0.0305, 0.197, 0.8939], ["O", "18f", 0.0366, 0.2094, 0.4017]], "relaxed_in": "r²SCAN", "starting_structure": "a calculated one from the Alexandria database"}, "ground_state": {"method": "r²SCAN", "program": "dft", "energy_above_hull_meV_per_atom": 78, "magnetic_order": "none"}, "notes_on_the_results": {"notes": ["The holes are so heavy that they may hop rather than move in bands, which the calculation assumes.", "The bands have a gap of 2.25 eV, against a gap of 2.46 eV without spin–orbit coupling.", "Within 0.3 eV of their top, the valence bands have maxima at the zone-boundary point k = (0.5, 0.5, 0) (one valley). Here k is in the reciprocal axes of the conventional cell. Valleys with a barrier of under 15 meV between them count as one. Where two bands cross, the interpolation can make the crossing look like a valley.", "The sums count the calculated bands' states within 1.2 eV of the band edges, with BoltzTraP2's limit on the Fermi function's argument (fd._FD_XMAX) set to 60. For the second set, our script finds the mean squared velocity at each energy in bins of 0.005 meV, on up to eight randomly shifted k-meshes.", "BoltzTraP2 interpolated the bands from 52 k-points that symmetry leaves distinct, and misses further points near the edges by about 1 meV. As a check, the sums were repeated with those further points in the interpolation, with other random shifts. That changes the given tables of Seebeck coefficients and conductivities by 1% or less, with a coefficient's size taken as at least 86 μV/K and at most 500."]}, "run_times": {"this_property": ["r²SCAN+SOC single point with band energies, 2 runs (20 atoms, 54 k-points): 39 s (bands at 32 k-points) and 1.8 min (bands at 52 k-points) on 4 vCPUs.", "BoltzTraP2, band interpolation and Boltzmann transport, 2 runs (20 atoms, 10 bands): 14 s (52 irreducible k-points) and 15 s (84 irreducible k-points) on 4 vCPUs (Intel Xeon).", "BoltzTraP2, band interpolation and search for valleys (20 atoms, 10 bands, 52 irreducible k-points): 3 s on 4 vCPUs (AMD EPYC).", "Together these used 12 vCPU-minutes."]}}